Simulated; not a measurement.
{"formula": "Cs3Ac2NpS6", "space_group": "C2/m", "property": "magnetic ground state among collinear orders", "method": {"name": "r²SCAN+rVV10", "program": "dft", "known_error": "On compounds of Ce, Yb and the actinides in our tests, it told rightly whether a magnet has a net moment or is an antiferromagnet in 29 of 41, and gave moments to 30 of 43 that have no magnetic order."}, "notes": ["The moments are spins alone, and a site's is that within a sphere whose radius is about 0.4 of its atom's shortest bond.", "The values with spin–orbit coupling rest on a further run, with no atom moved and the spins started along c. All the others leave it out. A small change in an actinide's spin doesn't show that the coupling matters little.", "A partly filled 5f shell has several states in r²SCAN, and a calculation can end in one that is up to 0.1 eV per atom above the lowest, with another gap and another ranking of the magnetic orders.", "The moments on neptunium are the spins alone, without the orbital moment, which opposes the spin and is usually as large or larger. The real moments on neptunium, and their order, may be quite different, or they may vanish.", "r²SCAN puts the filled 5f levels of neptunium too high and the empty ones too low, so the real gap may be much wider than r²SCAN's.", "With spin–orbit coupling a gap in r²SCAN+rVV10 is usually too narrow, so it needn't be nearer the real one than the gap without.", "The nearest spins form triangles, whose three spins can't all be opposed. So a non-collinear order, which this search leaves out, may be lower."], "caution": "Some of these results are doubtful; see the notes after them.", "values": {"magnetic_order": "antiferromagnetic", "kind_of_order_is_decided_in_this_method": true, "net_moment_μB_per_formula_unit": 0.0, "site_moments_μB": {"Np": [3.67, -3.67]}, "with_spin_orbit": {"sizes_of_spin_moments_μB": {"Np": 3.53}}, "without_it_on_the_same_k_points": {"sizes_of_spin_moments_μB": {"Np": 3.67}}, "list_of_orders": [{"order": "the ground state's order (spins opposed in half of the Np–Np pairs at 7.56 Å and none at 8.43 Å)", "energy_meV_per_magnetic_atom": -1.6}, {"order": "spins opposed in all of the Np–Np pairs at 7.56 Å and none at 8.43 Å", "energy_meV_per_magnetic_atom": -1.4}, {"order": "spins opposed in half of the Np–Np pairs at 7.56 Å and all at 8.43 Å", "energy_meV_per_magnetic_atom": -1.3}, {"order": "spins opposed in all of the Np–Np pairs at 7.56 Å and all at 8.43 Å", "energy_meV_per_magnetic_atom": -0.9}, {"order": "parallel spins", "energy_meV_per_magnetic_atom": 0}]}, "structure": {"cell": {"a": 7.564, "b": 13.099, "c": 8.432, "beta": 107.4}, "sites": [["Cs", "2a", 0, 0, 0], ["Cs", "4g", 0, 0.3317, 0], ["Ac", "4h", 0, 0.1665, 0.5], ["Np", "2d", 0, 0.5, 0.5], ["S", "4i", 0.2442, 0, 0.692], ["S", "8j", 0.2236, 0.34, 0.691]], "relaxed_in": "r²SCAN+rVV10", "starting_structure": "a calculated one from the Alexandria database"}, "ground_state": {"method": "r²SCAN+rVV10", "program": "dft", "energy_above_hull_meV_per_atom": 7}, "notes_on_the_results": {"notes": ["By their coarse meshes of k-points, the list's energies can be several meV off.", "Spins are opposed in 2/3 of the Np–Np pairs at 7.56 Å and in none at 8.43 Å. The spins form alternating (110) layers, 6.3 Å apart. With its spins parallel, the net moment is 4.00 μB per formula unit, which counts the spin outside the spheres too. The spins lie 7.6 Å or more apart and hardly couple, so they would be paramagnetic at all but the lowest temperatures.", "This is the lowest state found from six collinear starts. The list's distances and energies, per Np, are from rougher runs with fewer k-points, on the structure relaxed from parallel spins. With the full k-points, and relaxed only where that promised a gain, this state lies 0.6 meV per Np below parallel spins. Relaxing this order promised next to no gain, so its structure is the one to which the parallel start relaxed. The list leaves out further states, from −0.2 up."]}}